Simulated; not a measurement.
{"formula": "VNi9Si2", "space_group": "P4/mmm", "property": "magnetic ordering temperature, exchange couplings and magnons", "method": {"name": "r²SCAN linear response, with a classical Monte Carlo", "program": "The DFT code and UppASD 6.0.2"}, "notes": ["The spins are turned slightly, with all the electrons free to relax, and the energy is mapped on E = −Σ J e·e over pairs of unit vectors, so a positive J favours parallel spins.", "The model leaves out anisotropy, which can hold a collinear order against a small gain.", "The Curie–Weiss temperature is much rougher than an ordering temperature, and can have the wrong sign where couplings compete.", "A coupling's neighbours are the number of such pairs that an atom of its first site has, on average."], "caution": "Some of these results are doubtful; see the notes after them.", "values": {"curie_temperature_K": null, "mean_field_temperature_K": null, "curie_weiss_temperature_K": 39, "model_keeps_the_order": false, "magnon_bandwidth_meV": null, "mean_spins_with_what_they_induce_μB": {"V": 0.21}, "chief_couplings": [{"pair": "V–V", "distance_Å": 3.48, "neighbours": 4, "J_meV": -0.09}, {"pair": "V–V", "distance_Å": 4.93, "neighbours": 4, "J_meV": 1.99}, {"pair": "V–V", "distance_Å": 6.97, "neighbours": 4, "J_meV": 0.55}, {"pair": "V–V", "distance_Å": 11.0, "neighbours": 8, "J_meV": -0.01}]}, "structure": {"cell": {"a": 3.485, "c": 10.432}, "sites": [["V", "1a", 0, 0, 0], ["Ni", "1c", 0.5, 0.5, 0], ["Ni", "2e", 0, 0.5, 0.5], ["Ni", "2h", 0.5, 0.5, 0.3344], ["Ni", "4i", 0, 0.5, 0.1682], ["Si", "2g", 0, 0, 0.3366]], "relaxed_in": "r²SCAN", "starting_structure": "a calculated one from the Alexandria database"}, "ground_state": {"method": "r²SCAN", "program": "dft", "energy_above_hull_meV_per_atom": 8, "magnetic_order": "ferromagnetic", "kind_of_order_is_decided_in_this_method": false}, "notes_on_the_results": {"notes": ["No d or f shell in it has a moment of over 0.25 μB, so the model takes the atoms with the largest moments for its spins. Such moments needn't act as rigid spins, so its temperatures may be far off.", "In this calculation it is a metal.", "All of one atom's couplings add up to: V +10.0 meV. The model fades them out between 12 and 24 Å, and each sum is of the faded ones, though the chief couplings are given whole.", "Cooled in UppASD, the model ends in another collinear order, 0.21 meV per spin below this order. That gain is 4.0% of the cooled state's energy. In that state the V–V pairs at 3.48 Å that are parallel in this order have a mean cosine of −1.00, and the V–V pairs at 7.79 Å that are parallel in this order have a mean cosine of −1.00.", "In a classical Monte Carlo (UppASD) the cooled state orders at 26 K, against 40 K in mean field. Since that state isn't the collinear order that was calculated, neither of its temperatures is given as a value. Moments this small change their size as they turn, which the model leaves out, so the temperatures may be wrong by a factor of two or more.", "The response is on a k-mesh of 980 points, with a smearing of 0.1 eV.", "A metal's distant couplings converge slowly. In our test on 142 metals of up to 16 atoms, by the force theorem, a k-mesh 1.5 times as fine, with the couplings faded out by 36 Å, changed the mean-field temperature by a median 1%. It changed those stiffnesses and magnon speeds that we would give as values by a median 3%, and one in ten by over 14%, and it reversed the order's stability against small turns in 9 of the metals.", "The remaining notes are on the crystal's structure and ground state.", "The magnetic order is undecided, since the lowest states are too close to rank with confidence. DFT often gives a metal weak moments that the real one lacks, so this one's may not be real."]}, "run_times": {"this_property": ["r²SCAN single point (12 atoms, 128 k-points, spin-polarised, light settings): 11 s on 4 vCPUs (AMD EPYC).", "r²SCAN single point with exchange couplings (12 atoms, 980 k-points, spin-polarised): 5.6 min on 8 vCPUs (Intel Xeon).", "UppASD, classical Heisenberg Monte Carlo temperature scan with the model's ground state (1 spin and 230 couplings per cell, supercells of some thousands of spins): 3.9 min on 2 vCPUs (AMD EPYC).", "Together these used 54 vCPU-minutes."]}}